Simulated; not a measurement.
{"material": "amorphous Zn₅₃Sn₃₀Si₁₇ oxide", "nominal_atomic_percent": {"O": 59.51, "Si": 6.88, "Sn": 12.15, "Zn": 21.46}, "how_its_cells_were_made": "The learned potential PET-MAD-S 1.6 cooled 6 melts of about 100 atoms (starting temperature 2900 to 3800 K) at 63 to 83 K/ps, with its pressure corrected to DFT's, to 45% of their starting temperature, and then to 300 K in a few ps. VASP, in r²SCAN+rVV10 without spin, then relaxed each glass's atoms and volume at 0 K. Springs kept the hot anions from pairing. So fast a quench leaves more disorder than a real glass has, and the composition may really crystallise or unmix.", "cells": 6, "density": {"method": "The volume that VASP's r²SCAN+rVV10 gave after the learned potential's quench.", "known_error": "It was 4% from the measured density (root mean square) in 45 oxide glasses and dense films.", "g_per_cm3": 5.45}, "thermal_conductivity": {"method": "Calculated by the harmonic theory of Allen and Feldman, in r²SCAN+rVV10 without spin, by our plane-wave PAW DFT code. That relaxed each cell's atoms again at its volume, to 0.003 eV/Å, and found its force constants by perturbation theory, at 500 eV and Γ. They were interpolated to 4×4×4 wavevectors, with the long-ranged forces of the Born charges. A mode's diffusivity sums its couplings to the others by the heat flux, and we gave that sum's delta function a Gaussian's standard deviation of 1 to 1.1 meV, which is four spacings of the lower half of the modes. The modes have Bose–Einstein statistics, and the structure is frozen at every temperature. Anharmonicity, the long free paths of sound waves, any electrons' heat and a film's interfaces are left out.", "known_error": "It usually reads low, and it failed its check on films. For about 55 bulk oxide glasses at room temperature, it gave a median 0.8 of the measured value, and 0.65 to 1.1 for eight in ten. About a quarter of those were measured as diffusivities, which we multiplied by our own heat capacities. For 19 oxide and nitride films the median was 0.8 too, but that range was 0.5 to 1.6, and it predicted the changes between one laboratory's films no better than assuming none. In–Zn and In–Ga–Zn oxides read 0.45 to 0.75, and no oxide of Hf or Zr could be checked. Other temperatures are nearly unchecked, and the cold values can be much lower still, as Si₃N₄'s was at 100 K.", "numerical_tests": "In tests on three to fourteen oxide cells each, other k-points, a higher cutoff or HSE06 moved the value at 300 K by under 2%. Twice the atoms moved Al₂O₃'s by 2%, and SiO₂'s by −1 ± 8%. VASP's force constants, with our own sum, agreed within 3% in two cells.", "at_300_k_w_per_m_k": 0.732, "its_standard_error_over_the_cells": 0.02, "by_cell_at_300_k_w_per_m_k": {"1": 0.707, "2": 0.733, "3": 0.69, "4": 0.73, "5": 0.724, "6": 0.807}, "thermal_diffusivity_at_300_k_mm2_per_s": 0.29, "by_temperature_w_per_m_k": {"100 K": 0.426, "150 K": 0.553, "200 K": 0.636, "250 K": 0.693, "300 K": 0.732, "400 K": 0.78, "500 K": 0.807, "600 K": 0.823}}, "minimum_thermal_conductivity": {"method": "Cahill and Pohl's formula, for comparison, with the speeds of sound from Voigt's averages of VASP's r²SCAN+rVV10 elastic constants. For those a learned potential proposed how the ions follow a strain.", "known_error": "For about 75 oxides and nitrides, the value at 300 K was a median 1.0 times the measured one, and 0.7 to 1.6 for eight in ten. Such cells' Young's moduli average about a fifth under the measured ones, so the speeds are probably a tenth low.", "longitudinal_and_transverse_speeds_km_per_s": [5.18, 2.71], "at_300_k_w_per_m_k": 0.99, "at_high_temperature_w_per_m_k": 1.1}, "thermodynamics": {"method": "Our harmonic sums over the same r²SCAN+rVV10 modes of our DFT code, at constant volume.", "known_error": "They weren't checked against measurements. They leave out anharmonicity, expansion, the glass transition and the configurational entropy.", "heat_capacity_j_per_g_k": {"100 K": 0.205, "150 K": 0.297, "200 K": 0.369, "250 K": 0.423, "300 K": 0.464, "400 K": 0.518, "500 K": 0.55, "600 K": 0.57}, "vibrational_entropy_at_300_k_j_per_k_and_mole_of_atoms": 20.3, "zero_point_energy_mev_per_atom": 70.9}, "vibrations": {"method": "Our sums over the same harmonic r²SCAN+rVV10 modes and Allen–Feldman diffusivities of our DFT code, with the cells pooled. A participation ratio is 1 where all atoms share a mode's energy equally.", "known_error": "They weren't checked against measurements. In four cells of various glasses, VASP's wavenumbers agreed within about 5 cm⁻¹ (root mean square). So small a cell describes the lowest band poorly, and overstates a localised mode's participation ratio.", "columns": ["per cent of the modes", "their mean diffusivity in mm²/s", "per cent of the conductivity at 300 K", "their mean participation ratio at Γ", "per cent of the infrared intensity at Γ, by the Born charges of every cell"], "by_wavenumber_per_cm": {"0 to 100": [10.2, 0.518, 24.2, 0.25, 1.2], "100 to 200": [20.6, 0.377, 34.6, 0.34, 5.6], "200 to 300": [15.8, 0.268, 17.5, 0.38, 10.0], "300 to 400": [11.5, 0.18, 7.6, 0.28, 14.5], "400 to 500": [11.6, 0.19, 7.1, 0.26, 17.3], "500 to 600": [11.3, 0.189, 5.8, 0.23, 14.2], "600 to 700": [8.0, 0.128, 2.3, 0.13, 8.7], "700 to 800": [2.7, 0.051, 0.3, 0.06, 3.2], "800 to 900": [2.8, 0.04, 0.1, 0.05, 7.0], "900 to 1000": [3.6, 0.089, 0.3, 0.08, 11.3], "1000 to 1100": [1.6, 0.093, 0.1, 0.05, 6.3], "1100 to 1200": [0.2, 0.017, 0.0, 0.02, 0.8]}}, "dielectric_response": {"method": "Perturbation theory in r²SCAN+rVV10 by our DFT code, on a shifted 2×2×2 mesh, with the ions' part from the harmonic modes at Γ. One soft mode can dominate that part in a cell, so these are medians over every cell.", "known_error": "These weren't themselves checked against measurements. In 356 oxide cells both constants were a median 2% above those of a method in VASP, whose static constant erred by about 25% against measured oxides. That one was 1.6 to 1.8 times too high for five of nine films with much La or Zr, and only 0.4 to 0.6 of the four highest measured constants, those of Nb₂O₅, SrTa₂O₆, LaLuO₃ and a bismuth borate.", "electronic_dielectric_constant": 3.75, "static_dielectric_constant": 12.4, "mean_born_charges_e": {"O": -1.96, "Si": 3.29, "Sn": 3.94, "Zn": 2.16}}, "run_times": ["r²SCAN+rVV10 relaxation, perturbation theory with a field and Allen–Feldman sums in our DFT code, 6 runs (99 to 101 atoms): 555 to 696 s each on 16 vCPUs (AMD EPYC)."]}